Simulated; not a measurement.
{"formula": "Sc3CoAu", "space_group": "Fmmm", "property": "altermagnetism and spin splitting", "method": {"name": "r²SCAN", "program": "dft", "known_error": "Its classing of a given order agreed with a second analysis for all 137 antiferromagnets in our tests, so it is as sure as the calculated order and structure."}, "notes": ["The values leave out spin–orbit coupling.", "The remaining notes are on the crystal's structure and ground state.", "r²SCAN puts the magnetic metals Cr, Fe and Co too low in energy beside many of their compounds, so one that has been made can seem unstable, most of all where that element is among its competing phases.", "r²SCAN can give a metal moments that are too large, or that the real one lacks, and can choose the wrong order."], "values": {"is_altermagnet": false, "largest_spin_moment_within_a_sphere_μB": 0.57}, "structure": {"cell": {"a": 5.842, "b": 8.904, "c": 14.689}, "sites": [["Sc", "8i", 0, 0, 0.1958], ["Sc", "16m", 0, 0.1891, 0.3913], ["Co", "8f", 0.25, 0.25, 0.25], ["Au", "8g", 0.2246, 0, 0]], "relaxed_in": "r²SCAN", "starting_structure": "a calculated one from the Alexandria database"}, "ground_state": {"method": "r²SCAN", "program": "dft", "energy_above_hull_meV_per_atom": 144, "magnetic_order": "antiferromagnetic"}, "notes_on_the_results": {"notes": ["In the calculated order, spins are opposed in all of the Co–Co pairs at 2.92 Å. The real crystal's pattern can be another.", "It isn't an altermagnet, since a translation takes one spin's atoms to the other's, which makes the two spins' bands the same at every k-point. None of the orders that were searched is one."]}}